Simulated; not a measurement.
{"formula": "Sr2TiO4", "space_group": "I4/mmm", "property": "point defect", "of": {"defect": "Ti on Sr's site"}, "method": {"name": "HSE06 supercell at one k-point, with the atoms held where r²SCAN left them after a search in PBEsol, and corrected for its size", "program": "VASP 6.6.1, with our DFT code for the band gap and the permittivities, and pydefect 0.10.1 for the correction", "known_error": "This sort of defect wasn't checked systematically, but donors' levels deeper than 0.1 eV were 0.3 eV from measured ones on average, and anion vacancies' 0.5 eV."}, "notes": ["Charges from +2 to 0 were calculated, in a supercell of 63 atoms whose images lie 10.4 Å apart. There, at one mean-value k-point, away from Γ, VASP relaxed ten defect structures with PBEsol, and then, with r²SCAN, the best at each charge that the defect held. A relaxation stops, often at its first step in the second functional, once it is predicted to gain under 4 meV more in the first or 8 meV in the second, and that gain is counted. One that runs out of steps may have up to 50 meV left. The size correction (after Kumagai and Oba) uses a static permittivity of 19 to 80 by axis.", "Where Ti has a partly filled d or f shell, its levels are less sure, since its structures and spins are r²SCAN's, and a hybrid too can misplace such a shell.", "A shallow level's depth isn't the hybrid's own, since the model takes its mass and permittivity from the study in r²SCAN. In such a compound of Ti, HSE06's gap may be too wide as well as too narrow, and the levels' depths err with it.", "The remaining notes are on the crystal's structure and ground state.", "The gap in r²SCAN is typically 20 to 30% too narrow, by our tests."], "caution": "Some of these results are doubtful; see the notes after them.", "values": {"host_band_gap_eV": 3.52, "stable_charges": [2, 1, 0], "further_charges_may_be_stable": true, "transition_levels": [{"charges": "+2/+1", "above_valence_band_eV": 3.5, "below_conduction_band_eV": 0.01, "kind": "shallow donor"}, {"charges": "+1/0", "above_valence_band_eV": null, "below_conduction_band_eV": null}]}, "structure": {"cell": {"a": 3.889, "c": 12.584}, "sites": [["Sr", "4e", 0, 0, 0.3547], ["Ti", "2a", 0, 0, 0], ["O", "4c", 0, 0.5, 0], ["O", "4e", 0, 0, 0.1579]], "relaxed_in": "r²SCAN", "starting_structure": "a measured one from the Crystallography Open Database"}, "ground_state": {"method": "r²SCAN", "program": "our DFT code", "energy_above_hull_meV_per_atom": 0, "magnetic_order": "none"}, "notes_on_the_results": {"notes": ["VASP then ran HSE06 on two of the defect's structures and on the perfect cell, with the atoms held. Those are the states that were stable in r²SCAN or might become so, and the hybrid hasn't tested any other charge. The valence-band top is the perfect cell's highest level, moved by r²SCAN's step from its k-point to the true top, and the gap of 3.5 eV is HSE06's by our DFT code.", "As the Fermi level rises through the gap, the defect's charge goes from +2 to +1, then 0. (+2/+1) is shallow: no deeper state of its electron was found, and a hydrogen-like model with a calculated band mass of 0.66 free-electron masses binds it by roughly 0.015 eV. (+1/0) isn't settled: at a charge of 0, its electron might trap itself in so polar a crystal, and no distortion that would trap it was calculated. It isn't known whether the defect can turn negative.", "Counting from the valence-band top, the study from r²SCAN's energies, in the same gap, has (+2/+1) at 3.38 eV; (+1/0) not settled. That study's energy at a charge of +1 isn't plain r²SCAN's, whose self-interaction tends to spread a carrier. The trapped electron's energy is taken from its orbital, as calculated in the same structure without that carrier.", "At a charge of +2, it has 4 O at 1.81 to 1.97 Å, where Sr had 9 O at 2.48 to 2.75 Å (of which 5 O are now 3.04 to 3.36 Å away), and lies 0.6 Å off the site, and 2 O atoms have moved 0.8 Å towards the defect's site.", "Places off the site weren't searched at a charge of +2, and so small an ion may lie lower at one. Only the nearest neighbours are listed, so longer bonds may be left out.", "The remaining notes are on the crystal's structure and ground state.", "Learned potentials relaxed some other structures of this formula and put them higher, and DFT didn't calculate them, so one may still be lower."]}, "run_times": {"this_property": ["Our DFT code, r²SCAN single point (7 atoms, 100 k-points): 4 s on 4 vCPUs (Intel Xeon 6975P-C).", "Our DFT code, HSE06 single point with band energies (7 atoms, 147 k-points, bands at 4 k-points): 29 s on 16 vCPUs (AMD EPYC).", "Our DFT code, r²SCAN single point with band energies (7 atoms, 243 k-points, bands at 4 k-points): 5 s on 4 vCPUs (AMD EPYC).", "Our DFT code, r²SCAN DFPT Γ-point phonons, permittivity and Born charges with their ground state (7 atoms, 147 k-points, further k-points of its own for the field's response): 22 s on 4 vCPUs (Intel Xeon 6975P-C).", "pydefect, finite-size charge corrections, 14 runs: 2 to 5 s each on 4 vCPUs (AMD EPYC), summing to 37 s.", "Its runs, timed or not, include those on the perfect crystal, and the semilocal search for the defect's structures."]}}